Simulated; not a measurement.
{"material": "ErAu on SiGe(001)", "family": "metallic compounds on silicon and germanium", "design": {"semiconductor": "SiGe", "face": "(001)", "contact": "ErAu"}, "name": "ErAu on SiGe(001)", "semiconductor": "SiGe", "semiconductor_face": "(001)", "contact": "ErAu", "contact_structure": "relaxed from COD 1510124", "contact_space_group": "Pm-3m", "spin": "none, so any magnetic order is left out", "terminating_element": null, "segregated_element": null, "method": "Periodic cells of alternating semiconductor and contact, each with two interfaces and its own orientation of the contact, which takes the strain. The learned potential PET-MAD chose each cell's endings and arrangement. Our DFT code then relaxed all but the semiconductor's middle in r²SCAN (PAW, 480 eV). A barrier joins r²SCAN's Fermi level to the bulk's HSE06 band edges through the electrostatic potential in that middle, with spin–orbit coupling in the valence edge. It and the interface energy are means of the cell's two interfaces. The interface energy is against the bulk semiconductor and the strained contact, whose strain energy is the learned potential's, at the chemical potentials given, which are in the middle of any range that is left free, and against the pure element for any added atoms. That with no reservoir has each cell at the potentials that favour it least, of those that the two crystals allow. A relaxation has settled once its forces are under 0.12 eV/Å and the next step promises under 0.03 eV, or once they are under 0.35 eV/Å and two steps have gained under 0.03 eV.", "check_against_measurements": {"summary": "This method failed its comparison with measurements on such contacts. Against published barriers of 12 compound contacts on Si and Ge, half of them sputtered nitrides and most with one reading, it was 0.30 eV off (root mean square). The difference between two contacts was 0.36 eV off, which is worse than the 0.26 eV of predicting none, and had the right sign in only 7 of 18 pairs that differ by 0.2 eV or more. Three of the nitrides, including the worst miss, had an amorphous layer at the interface, which the calculation lacks, but it fails without them too. SiGe and interface energies are unchecked. So these values are this method's, and aren't known to be a real contact's.", "properties": {}}, "known_limit": "Where our DFT code holds a lanthanide's 4f shell in the core, it uses pslibrary's PAW files with an added f projector. That projector was set by agreement with VASP, so a repeat in VASP isn't wholly independent.", "notes": ["the 4f electrons of Er are held in the core, as for a trivalent atom", "every interface is clean and at 0 K; the search lets the outer 3 to 4 Å of each crystal mix, which for a reactive metal can take up most or all of the contact, as that may be only 11 Å thick", "the search is short and can miss the lowest arrangement, and the barriers have no image lowering or band bending", "the k-mesh is shifted to leave out the zone's centre, so states at a band's very edge aren't sampled; a negative barrier means that the Fermi level lies in the band, and its size is rough", "VASP supplied the band edges' small steps from the k-mesh to the true extrema, and the spin–orbit shift", "the learned potential was given Y in place of Er", "SiGe is an ordered crystal, which stands for the alloy with equal parts"], "caution": "Some of these results are doubtful; see the notes after them.", "electron_barrier_eV": 0.36, "hole_barrier_eV": 0.67, "hse06_band_gap_eV": 1.03, "interface_energy_J_per_m2": 0.11, "interface_energy_with_no_reservoir_J_per_m2": 0.88, "values_are": "means over the cells", "cells_without_a_result": 0, "barrier_standard_error_eV": 0.16, "barrier_standard_error_is": "from the difference between a cell's two interfaces", "chemical_potentials_against_the_elements_eV": {"Si": 0.01, "Ge": 0.01, "Er": -0.97, "Au": -0.97}, "cells": [{"contact_face": "(100)", "contact_strains_percent": [-0.8, -0.8], "area_angstrom2": 61.5, "formula": "Au15Er21Ge38Si36", "electron_barrier_eV": 0.36, "hole_barrier_eV": 0.67, "interface_energy_J_per_m2": 0.11, "rough_electron_barriers_at_the_semiconductors_upper_and_lower_faces_from_the_field_in_its_middle_eV": [0.52, 0.21], "k_mesh": [4, 4, 1], "largest_force_eV_per_angstrom": 0.028, "relaxation_settled": true, "thickest_mixed_layer_angstrom": 3.1, "contact_atoms": 36, "contact_atoms_over_3.6_angstrom_from_the_semiconductors": 13, "structure_from_the_learned_potential": {"lattice_angstrom": [[7.841, 0.0, 0.0], [0.0, 7.841, 0.0], [0.589, 2.481, 38.823]], "species": ["Au", "Au", "Au", "Au", "Au", "Si", "Si", "Er", "Er", "Er", "Er", "Ge", "Ge", "Er", "Er", "Si", "Si", "Ge", "Ge", "Ge", "Ge", "Si", "Si", "Si", "Si", "Ge", "Ge", "Ge", "Ge", "Si", "Si", "Si", "Si", "Ge", "Ge", "Ge", "Ge", "Si", "Si", "Si", "Si", "Ge", "Ge", "Ge", "Ge", "Si", "Si", "Si", "Si", "Ge", "Ge", "Ge", "Ge", "Si", "Si", "Si", "Si", "Ge", "Ge", "Ge", "Ge", "Si", "Si", "Si", "Si", "Ge", "Ge", "Ge", "Ge", "Si", "Si", "Si", "Si", "Ge", "Ge", "Ge", "Ge", "Si", "Si", "Er", "Si", "Si", "Ge", "Ge", "Er", "Er", "Er", "Er", "Ge", "Ge", "Au", "Au", "Au", "Au", "Au", "Er", "Er", "Er", "Er", "Er", "Au", "Au", "Au", "Au", "Au", "Er", "Er", "Er", "Er", "Er"], "cartesian_positions_angstrom": [[1.557, 2.538, -16.658], [7.36, 5.631, -16.501], [4.003, 4.289, -16.486], [5.889, 0.314, -15.948], [3.028, 7.257, -16.574], [1.951, 4.24, -14.686], [5.935, 4.162, -14.652], [3.906, 2.036, -14.535], [7.837, 2.053, -14.333], [3.963, 6.125, -13.924], [0.024, 6.122, -13.735], [1.98, 0.431, -12.979], [5.864, 0.434, -12.968], [1.985, 3.695, -11.819], [5.858, 3.699, -11.789], [3.909, 0.157, -11.531], [7.862, 0.19, -11.514], [3.922, 5.742, -10.65], [0.008, 5.749, -10.642], [3.918, 2.132, -10.26], [7.844, 2.167, -10.261], [5.884, 5.817, -9.168], [1.967, 5.818, -9.166], [1.961, 1.998, -8.893], [5.88, 1.997, -8.895], [5.884, 7.769, -7.686], [1.96, 7.77, -7.685], [5.882, 3.978, -7.582], [1.962, 3.978, -7.582], [3.92, 3.944, -6.214], [3.92, -0.023, -6.276], [0.001, 3.943, -6.215], [0.001, -0.025, -6.275], [3.921, 5.881, -4.852], [3.921, 1.96, -4.852], [0.0, 5.881, -4.852], [0.0, 1.96, -4.852], [5.881, 1.96, -3.465], [5.881, 5.881, -3.465], [1.96, 1.96, -3.465], [1.96, 5.881, -3.465], [5.881, 3.921, -2.079], [5.881, 0.0, -2.079], [1.96, 3.921, -2.079], [1.96, 0.0, -2.079], [0.0, 0.0, -0.693], [0.0, 3.921, -0.693], [3.921, 0.0, -0.693], [3.921, 3.921, -0.693], [0.0, 1.96, 0.693], [0.0, 5.881, 0.693], [3.921, 1.96, 0.693], [3.921, 5.881, 0.693], [1.96, 5.881, 2.079], [1.96, 1.96, 2.079], [5.881, 5.881, 2.079], [5.881, 1.96, 2.079], [1.96, 0.0, 3.465], [1.96, 3.921, 3.465], [5.881, 0.0, 3.465], [5.881, 3.921, 3.465], [3.921, 3.921, 4.852], [3.921, 0.0, 4.852], [7.841, 3.921, 4.852], [7.841, 0.0, 4.852], [3.954, 5.875, 6.267], [4.017, 1.955, 6.234], [7.801, 5.884, 6.241], [7.794, 1.963, 6.227], [1.983, 2.041, 7.451], [1.938, 6.021, 7.58], [5.916, 1.831, 7.767], [5.893, 5.885, 7.742], [1.92, 3.968, 8.85], [1.781, 0.228, 8.892], [5.934, 3.852, 9.088], [5.999, -0.087, 9.298], [3.803, 3.979, 10.322], [3.736, 0.057, 10.278], [0.542, 6.434, 10.744], [0.142, 3.555, 10.46], [0.331, 1.508, 11.604], [3.577, 5.955, 11.768], [3.796, 2.036, 11.768], [5.88, 3.99, 12.488], [5.796, 0.148, 12.592], [1.856, 3.923, 13.038], [2.174, 7.966, 13.438], [7.623, 2.09, 13.949], [7.629, 6.029, 13.631], [3.899, 2.262, 14.608], [5.111, 6.802, 15.309], [6.581, 4.036, 15.444], [7.983, 0.105, 15.543], [1.602, 5.437, 15.539], [7.266, 6.003, 17.579], [4.066, 4.425, 16.805], [1.2, 2.749, 16.589], [5.705, 1.453, 16.792], [2.786, 7.559, 17.019], [1.877, 4.902, 18.908], [6.784, 3.418, 18.846], [3.256, 2.016, 18.772], [8.2, 0.779, 18.583], [4.75, 6.534, 18.964], [7.114, 5.55, 21.335], [4.332, 4.103, 20.495], [1.027, 2.689, 20.83], [5.794, 0.992, 20.477], [2.358, 7.425, 20.589]]}, "structure_relaxed_in_r2scan": {"lattice_angstrom": [[7.841, 0.0, 0.0], [0.0, 7.841, 0.0], [0.594, 2.386, 38.552]], "species": ["Au", "Au", "Au", "Au", "Au", "Si", "Si", "Er", "Er", "Er", "Er", "Ge", "Ge", "Er", "Er", "Si", "Si", "Ge", "Ge", "Ge", "Ge", "Si", "Si", "Si", "Si", "Ge", "Ge", "Ge", "Ge", "Si", "Si", "Si", "Si", "Ge", "Ge", "Ge", "Ge", "Si", "Si", "Si", "Si", "Ge", "Ge", "Ge", "Ge", "Si", "Si", "Si", "Si", "Ge", "Ge", "Ge", "Ge", "Si", "Si", "Si", "Si", "Ge", "Ge", "Ge", "Ge", "Si", "Si", "Si", "Si", "Ge", "Ge", "Ge", "Ge", "Si", "Si", "Si", "Si", "Ge", "Ge", "Ge", "Ge", "Si", "Si", "Er", "Si", "Si", "Ge", "Ge", "Er", "Er", "Er", "Er", "Ge", "Ge", "Au", "Au", "Au", "Au", "Au", "Er", "Er", "Er", "Er", "Er", "Au", "Au", "Au", "Au", "Au", "Er", "Er", "Er", "Er", "Er"], "cartesian_positions_angstrom": [[1.551, 2.62, -16.571], [7.274, 5.7, -16.456], [4.044, 4.337, -16.444], [5.918, 0.44, -15.968], [3.028, 7.336, -16.472], [1.986, 4.168, -14.525], [5.928, 4.152, -14.574], [3.926, 2.037, -14.528], [7.84, 2.036, -14.294], [3.954, 6.1, -13.916], [0.043, 6.073, -13.744], [1.989, 0.381, -12.989], [5.864, 0.351, -13.011], [1.989, 3.638, -11.799], [5.863, 3.688, -11.798], [3.916, 0.078, -11.53], [7.855, 0.133, -11.523], [3.914, 5.689, -10.632], [0.004, 5.714, -10.632], [3.938, 2.081, -10.32], [7.831, 2.124, -10.309], [5.878, 5.818, -9.159], [1.961, 5.814, -9.157], [1.966, 1.995, -8.932], [5.881, 1.997, -8.91], [5.883, 7.775, -7.688], [1.961, 7.778, -7.694], [5.882, 3.973, -7.594], [1.959, 3.966, -7.599], [3.92, 3.94, -6.224], [3.92, -0.021, -6.277], [0.0, 3.938, -6.222], [0.002, -0.022, -6.276], [3.921, 5.881, -4.852], [3.921, 1.96, -4.852], [0.0, 5.881, -4.852], [0.0, 1.96, -4.852], [5.881, 1.96, -3.465], [5.881, 5.881, -3.465], [1.96, 1.96, -3.465], [1.96, 5.881, -3.465], [5.881, 3.921, -2.079], [5.881, 0.0, -2.079], [1.96, 3.921, -2.079], [1.96, 0.0, -2.079], [0.0, 0.0, -0.693], [0.0, 3.921, -0.693], [3.921, 0.0, -0.693], [3.921, 3.921, -0.693], [0.0, 1.96, 0.693], [0.0, 5.881, 0.693], [3.921, 1.96, 0.693], [3.921, 5.881, 0.693], [1.96, 5.881, 2.079], [1.96, 1.96, 2.079], [5.881, 5.881, 2.079], [5.881, 1.96, 2.079], [1.96, 0.0, 3.465], [1.96, 3.921, 3.465], [5.881, 0.0, 3.465], [5.881, 3.921, 3.465], [3.921, 3.921, 4.852], [3.921, 0.0, 4.852], [7.841, 3.921, 4.852], [7.841, 0.0, 4.852], [3.947, 5.874, 6.268], [4.01, 1.951, 6.25], [7.812, 5.886, 6.252], [7.806, 1.964, 6.24], [1.987, 1.998, 7.499], [1.947, 6.014, 7.608], [5.923, 1.835, 7.771], [5.89, 5.908, 7.731], [1.925, 3.949, 8.884], [1.805, 0.19, 8.974], [5.926, 3.875, 9.083], [6.083, -0.079, 9.308], [3.818, 4.001, 10.35], [3.827, 0.034, 10.256], [0.496, 6.455, 10.813], [0.126, 3.58, 10.473], [0.309, 1.535, 11.628], [3.598, 5.988, 11.821], [3.786, 2.017, 11.798], [5.888, 3.988, 12.517], [5.8, 0.168, 12.628], [1.837, 3.932, 13.032], [2.168, 7.981, 13.49], [7.651, 2.113, 13.941], [7.608, 6.033, 13.629], [3.856, 2.293, 14.573], [5.025, 6.912, 15.323], [6.53, 4.026, 15.441], [7.955, 0.139, 15.516], [1.581, 5.456, 15.526], [7.192, 6.042, 17.431], [4.035, 4.452, 16.726], [1.218, 2.744, 16.518], [5.66, 1.528, 16.722], [2.746, 7.528, 17.043], [1.818, 4.992, 18.811], [6.802, 3.476, 18.746], [3.238, 2.014, 18.654], [8.149, 0.8, 18.483], [4.729, 6.46, 18.954], [7.123, 5.532, 21.105], [4.274, 4.065, 20.367], [1.02, 2.67, 20.695], [5.737, 1.021, 20.299], [2.364, 7.456, 20.53]]}}], "notes_on_the_results": {"notes": ["in its cell the two crystals have mixed, so the interface isn't abrupt: the barrier there is that of the mixed layer found, and not of the contact's own crystal and face, and the interface energy includes the heat of that reaction, as far as this thin cell and short search let it go", "the search could add or remove atoms at the chemical potentials given, as if from a reservoir, and the interface energy includes what that gained; had the two crystals been their only source, with pure elements left over, the same cells would give 0.88 J/m², or less if those elements reacted in turn"]}, "run_times": ["structure search with the learned potential PET-MAD (110 atoms): 550 s on 16 vCPUs (AMD EPYC).", "r²SCAN relaxation in our DFT code (110 atoms): 165 s on 16 vCPUs (AMD EPYC).", "r²SCAN single point in our DFT code (110 atoms): 707 s on 16 vCPUs (Intel Xeon)."]}